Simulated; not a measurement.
{"formula": "Sr3Au4Ga4", "space_group": "Immm", "property": "optical response and colour of a metal", "method": {"name": "r²SCAN", "program": "dft", "known_error": "In our tests on 21 metals, its reflectance near 633 nm missed the measured one by 4 percentage points in the median, but by 19 to 28 in copper, TiN and AuAl₂, and in an earlier test by 38 in VN."}, "notes": ["The spectrum is that of independent particles, without local fields or spin–orbit coupling. The free electrons' damping isn't calculated, but taken as 0.1 eV. The transitions between bands are smeared by 0.1 eV, and their lifetimes, which would smooth peaks and dips, are left out.", "A reflectance is a flat surface's at normal incidence, and the colour is that of its mirror reflection in daylight. They and ε are means over polarisations. The film is free-standing and has that mean ε, and the sunlight is AM1.5G. The sphere is far smaller than the wavelength, and a value for a range is a mean over photon energy.", "r²SCAN puts the filled d bands of Au too high, so any transitions from them begin too low, in a true metal by some tenths of an eV.", "The lowest plasmon is taken as the first energy at which ε₁ rises through zero with an ε₂ under 2, or under 5 if that zero is sharp. The strongest peak of energy loss can lie far higher. Over 8 eV ε₁ often grazes zero, so the plasmon can be many eV wide, and another zero could have counted. Its energy hasn't been tested against measurement."], "structure": {"cell": {"a": 4.378, "b": 4.506, "c": 26.423}, "sites": [["Sr", "2a", 0, 0, 0], ["Sr", "4j", 0.5, 0, 0.3508], ["Au", "4i", 0, 0, 0.4463], ["Au", "4j", 0.5, 0, 0.1961], ["Ga", "4i", 0, 0, 0.2504], ["Ga", "4j", 0.5, 0, 0.0992]], "relaxed_in": "r²SCAN", "starting_structure": "a calculated one from the Alexandria database"}, "values": {"unscreened_plasma_energy_of_free_electrons_eV": 4.29, "least_unscreened_plasma_energy_over_polarisations_eV": 3.26, "polarisation_of_plasmon_and_onset": "along a", "lowest_plasmon_eV": 12.07, "interband_onset_eV": null, "reflectance_percent": {"450 nm": 59, "550 nm": 68, "633 nm": 69, "650 nm": 68}, "permittivity_at_633_nm": {"ε1": -13, "ε2": 14}, "interband_ε2": {"0.5 eV": 89, "0.75 eV": 54, "1 eV": 36, "1.25 eV": 27, "1.5 eV": 20, "2 eV": 13, "3 eV": 4.5, "5 eV": 5.6}, "plasmonic_quality_−ε1/ε2_at_633_nm": 0.9, "colour_CIELAB": {"L*": 86, "a*": -1, "b*": 7, "C*": 7}, "sunlight_absorbed_by_an_opaque_piece_percent": 31, "daylight_through_a_10_nm_film_percent": 35, "width_of_hyperbolic_range_eV": 0.0, "absorption_of_a_small_sphere_in_water_um2_per_um3": {"400 to 700 nm": 29, "700 to 1350 nm": 5.0}, "mean_interband_ε2_from_800_to_2500_nm": 42}, "ground_state": {"method": "r²SCAN", "program": "dft", "energy_above_hull_meV_per_atom": 8, "magnetic_order": "none"}, "notes_on_the_results": {"notes": ["The free electrons' plasma energy is 4.29 eV (4.8 along a, 4.7 along b and 3.3 along c). The plasmon is given for light polarised along a, where the crystal conducts best. That polarisation's ε₁ first rises through zero at 3.90 eV, but with an ε₂ of 3.3 that is too damped to count as a plasmon. With such a loss a zero counts only if its width is under a fifth of its energy, and this one's width is 0.99 eV. The lowest zero that is sharp, or has little loss, is the plasmon at 12.07 eV.", "Up to 8 eV, the mean ε₂ of the transitions between bands has a local peak of 5.8 at 5.2 eV. For light polarised along a, the ε₂ of the transitions between bands is already over 1 at 0.3 eV, the lowest energy that is looked at, so no onset is given. A clear window, in which it stays under 1 just above the plasmon, is looked for only where the plasmon lies under 5 eV.", "At 633 nm, by axis, ε is −8.4 + 11i along a, −17 + 15i along b and −13 + 16i along c. Depending on the polarisation, it reflects 64% along a, 75% along b and 69% along c, a contrast of 12 points by the unrounded values.", "Between 0.5 and 5 eV, a small sphere of it in water absorbs with its most prominent peak at 3.48 eV, where its cross-section for each volume is 91 μm² per μm³ and ε is −3.2 + 2.6i for the polarisation that absorbs most. The sphere's plasmon needs ε₁ near −3.5 and a small ε₂.", "From 4.91 eV to 6.95 eV, ε₁ is negative for one polarisation and positive for another, and that is the widest of several such stretches. But to count as hyperbolic it has to be larger in size than ε₂ in both, and no such range is 0.05 eV wide. Within that stretch it comes nearest at 5.15 eV, where ε is 1.4 + 5.0i along a, 0.68 + 4.9i along b and −2.0 + 7.5i along c."]}, "run_times": {"this_property": ["r²SCAN single point with independent-particle optics (11 atoms, 240 k-points, 170 bands, k·p interpolation between the k-points): 3.7 min on 4 vCPUs (AMD EPYC)."]}}